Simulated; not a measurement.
{"material": "amorphous Lu₀.₇Hf₀.₃O₁.₆₅ on GaN", "family": "amorphous insulators on GaN and silicon carbide", "design": {"channel": "GaN", "host": "Lu", "guest": "Hf", "share": 0.3, "nitrogen": 0}, "what": "one periodic stack of amorphous Lu₀.₇Hf₀.₃O₁.₆₅ and GaN(0001), with two interfaces", "formula": "Ga120Hf12Lu28H18N120O75", "method": "Quenched from the melt with the learned potential PET-MAD, and partly relaxed in r²SCAN with the channel's inner planes held. The barriers use this stack's line-up, HSE06 edges for the channel, and dielectric-dependent PBE0 edges for the vibrating glass. The channel is two mirrored halves, whose backs are capped with hydrogen and face each other across a gap.", "check_against_measurements": {"summary": "Barriers for holes were compared with 18 photoemission values from three groups, mostly of simple oxides on GaN. A change of insulator within one group's values was 0.63 eV off, against 1.03 eV for predicting no change, but among the metal oxides alone it was hardly better than predicting no change. Barriers for electrons failed the same check (1.6 eV off, no better than no change), and oxynitrides, the interface's own dipole and the other properties are unchecked.", "properties": {"barrier for holes": {"bar": "missed, with an error in a change of 0.63 eV, where 0.5 was allowed and predicting no change gives 1.03", "least_change_taken_as_resolved": "0.65 eV"}}, "failed": {"barrier for electrons": "an error in a change of 1.63 eV, against a bar of 0.50 and 1.60 for predicting no change"}}, "known_limit": "Against 12 measured cases on GaN and SiC, ten of this method's conduction edges were within about 0.8 eV, as often high as low. MgO's was about 3 eV too low, and that of an oxide of Al and Ti 1.5 eV too high. So a change in the barrier for electrons between insulators was no better than predicting none.", "caveats": ["By our own rule, a cell is partly crystallised if its cations' strongest Bragg peak is over half a perfect crystal's. Glassy ones have 0.15 to 0.4 of it, and some lie between.", "The hybrid's gaps of these glasses can miss those of real films by about 2 eV either way. Silica's is 9.9 eV against a measured 8.9 (Afanas'ev and Stesmans, 2000), and MgO's barriers on GaN are 2.3 eV for holes and 0.1 for electrons, against a measured 1.2 and 2.8 (Supardan and colleagues, 2019)."], "quench_ps": 13.8, "partly_crystallised": false, "strongest_bragg_peak_of_the_cations": 0.321, "barriers_ev": {"electrons": 1.703, "holes": 0.936}, "r2scan_gap_at_one_k_point_ev": 2.331, "largest_force_left_ev_angstrom": 0.078, "structure_from_learned_potential": {"lattice_angstrom": [[9.567, 5.524, 0.0], [-9.567, 5.524, 0.0], [0.0, 0.0, 44.925]], "sites_fractional": [["Ga", 0.9963, 0.501, 0.6244], ["Ga", 0.1628, 0.8339, 0.6237], ["Ga", 0.9981, 0.0002, 0.6225], ["Ga", 0.1644, 0.3344, 0.6259], ["Ga", 0.3278, 0.6668, 0.6248], ["Ga", 0.3286, 0.1678, 0.6239], ["Ga", 0.4943, 0.5019, 0.6256], ["Ga", 0.6634, 0.8323, 0.6252], ["Ga", 0.4942, 0.9992, 0.6257], ["Ga", 0.6597, 0.3344, 0.6234], ["Ga", 0.8304, 0.6647, 0.6269], ["Ga", 0.83, 0.1659, 0.6164], ["N", 0.163, 0.6658, 0.6098], ["N", 0.3312, 0.0026, 0.61], ["N", 0.1638, 0.1694, 0.6099], ["N", 0.3284, 0.5009, 0.6105], ["N", 0.4967, 0.8332, 0.611], ["N", 0.4942, 0.335, 0.6099], ["N", 0.6638, 0.6658, 0.6113], ["N", 0.8283, 0.9983, 0.6092], ["N", 0.6622, 0.1667, 0.6106], ["N", 0.8288, 0.4992, 0.6103], ["N", 0.9943, 0.8308, 0.61], ["N", 0.9979, 0.3338, 0.6104], ["Ga", 0.1669, 0.6669, 0.5666], ["Ga", 0.3329, 0.0003, 0.5667], ["Ga", 0.1669, 0.1676, 0.5666], ["Ga", 0.3332, 0.5004, 0.5671], ["Ga", 0.4995, 0.833, 0.5672], ["Ga", 0.4987, 0.3339, 0.5666], ["Ga", 0.6666, 0.666, 0.5675], ["Ga", 0.8325, 0.9978, 0.5655], ["Ga", 0.664, 0.1665, 0.5659], ["Ga", 0.8331, 0.5008, 0.5669], ["Ga", 0.999, 0.8319, 0.5667], ["Ga", 0.0022, 0.3355, 0.566], ["N", 0.0, 0.5, 0.5525], ["N", 0.1667, 0.8333, 0.5525], ["N", 0.0, 0.0, 0.5525], ["N", 0.1667, 0.3333, 0.5525], ["N", 0.3333, 0.6667, 0.5525], ["N", 0.3333, 0.1667, 0.5525], ["N", 0.5, 0.5, 0.5525], ["N", 0.6667, 0.8333, 0.5525], ["N", 0.5, 0.0, 0.5525], ["N", 0.6667, 0.3333, 0.5525], ["N", 0.8333, 0.6667, 0.5525], ["N", 0.8333, 0.1667, 0.5525], ["Ga", 0.0, 0.5, 0.5089], ["Ga", 0.1667, 0.8333, 0.5089], ["Ga", 0.0, 0.0, 0.5089], ["Ga", 0.1667, 0.3333, 0.5089], ["Ga", 0.3333, 0.6667, 0.5089], ["Ga", 0.3333, 0.1667, 0.5089], ["Ga", 0.5, 0.5, 0.5089], ["Ga", 0.6667, 0.8333, 0.5089], ["Ga", 0.5, 0.0, 0.5089], ["Ga", 0.6667, 0.3333, 0.5089], ["Ga", 0.8333, 0.6667, 0.5089], ["Ga", 0.8333, 0.1667, 0.5089], ["N", 0.1667, 0.6667, 0.4947], ["N", 0.3333, 1.0, 0.4947], ["N", 0.1667, 0.1667, 0.4947], ["N", 0.3333, 0.5, 0.4947], ["N", 0.5, 0.8333, 0.4947], ["N", 0.5, 0.3333, 0.4947], ["N", 0.6667, 0.6667, 0.4947], ["N", 0.8333, 1.0, 0.4947], ["N", 0.6667, 0.1667, 0.4947], ["N", 0.8333, 0.5, 0.4947], ["N", 0.0, 0.8333, 0.4947], ["N", 1.0, 0.3333, 0.4947], ["Ga", 0.1667, 0.6667, 0.4511], ["Ga", 0.3333, 1.0, 0.4511], ["Ga", 0.1667, 0.1667, 0.4511], ["Ga", 0.3333, 0.5, 0.4511], ["Ga", 0.5, 0.8333, 0.4511], ["Ga", 0.5, 0.3333, 0.4511], ["Ga", 0.6667, 0.6667, 0.4511], ["Ga", 0.8333, 1.0, 0.4511], ["Ga", 0.6667, 0.1667, 0.4511], ["Ga", 0.8333, 0.5, 0.4511], ["Ga", 0.0, 0.8333, 0.4511], ["Ga", 1.0, 0.3333, 0.4511], ["N", 0.0, 0.5, 0.4369], ["N", 0.1667, 0.8333, 0.4369], ["N", 0.0, 0.0, 0.4369], ["N", 0.1667, 0.3333, 0.4369], ["N", 0.3333, 0.6667, 0.4369], ["N", 0.3333, 0.1667, 0.4369], ["N", 0.5, 0.5, 0.4369], ["N", 0.6667, 0.8333, 0.4369], ["N", 0.5, 0.0, 0.4369], ["N", 0.6667, 0.3333, 0.4369], ["N", 0.8333, 0.6667, 0.4369], ["N", 0.8333, 0.1667, 0.4369], ["Ga", 0.0, 0.5, 0.3933], ["Ga", 0.1667, 0.8333, 0.3933], ["Ga", 0.0, 0.0, 0.3933], ["Ga", 0.1667, 0.3333, 0.3933], ["Ga", 0.3333, 0.6667, 0.3933], ["Ga", 0.3333, 0.1667, 0.3933], ["Ga", 0.5, 0.5, 0.3933], ["Ga", 0.6667, 0.8333, 0.3933], ["Ga", 0.5, 0.0, 0.3933], ["Ga", 0.6667, 0.3333, 0.3933], ["Ga", 0.8333, 0.6667, 0.3933], ["Ga", 0.8333, 0.1667, 0.3933], ["N", 0.1667, 0.6667, 0.3791], ["N", 0.3333, 1.0, 0.3791], ["N", 0.1667, 0.1667, 0.3791], ["N", 0.3333, 0.5, 0.3791], ["N", 0.5, 0.8333, 0.3791], ["N", 0.5, 0.3333, 0.3791], ["N", 0.6667, 0.6667, 0.3791], ["N", 0.8333, 1.0, 0.3791], ["N", 0.6667, 0.1667, 0.3791], ["N", 0.8333, 0.5, 0.3791], ["N", 0.0, 0.8333, 0.3791], ["N", 1.0, 0.3333, 0.3791], ["H", 0.3333, 1.0, 0.3563], ["H", 0.1667, 0.1667, 0.3563], ["H", 0.3333, 0.5, 0.3563], ["H", 0.5, 0.8333, 0.3563], ["H", 0.6667, 0.6667, 0.3563], ["H", 0.6667, 0.1667, 0.3563], ["H", 0.8333, 0.5, 0.3563], ["H", 0.0, 0.8333, 0.3563], ["H", 1.0, 0.3333, 0.3563], ["Ga", 0.0022, 0.5068, 0.0021], ["Ga", 0.1738, 0.8344, 0.0002], ["Ga", 0.0057, 0.0062, 0.9997], ["Ga", 0.1755, 0.3376, 0.0027], ["Ga", 0.3312, 0.662, 0.9978], ["Ga", 0.3358, 0.1691, 0.0006], ["Ga", 0.5076, 0.5006, 0.0001], ["Ga", 0.6676, 0.8321, 0.9977], ["Ga", 0.5046, 0.9999, 0.0005], ["Ga", 0.6708, 0.3324, 0.0011], ["Ga", 0.8389, 0.6699, 0.9995], ["Ga", 0.8416, 0.1704, 0.0013], ["N", 0.1712, 0.669, 0.0151], ["N", 0.3381, 0.0026, 0.014], ["N", 0.1696, 0.1677, 0.0154], ["N", 0.3422, 0.5026, 0.0149], ["N", 0.5003, 0.8306, 0.0129], ["N", 0.5036, 0.3322, 0.0144], ["N", 0.6734, 0.6698, 0.014], ["N", 0.8352, 0.9994, 0.0134], ["N", 0.6716, 0.1665, 0.0149], ["N", 0.8337, 0.5027, 0.0148], ["N", 0.0057, 0.8374, 0.013], ["N", 0.0067, 0.3398, 0.0146], ["Ga", 0.1682, 0.6673, 0.0581], ["Ga", 0.334, 0.0003, 0.0577], ["Ga", 0.1669, 0.1663, 0.0584], ["Ga", 0.3352, 0.5013, 0.0579], ["Ga", 0.5, 0.8323, 0.0569], ["Ga", 0.5003, 0.3334, 0.0579], ["Ga", 0.6677, 0.6674, 0.0574], ["Ga", 0.833, 0.9991, 0.0574], ["Ga", 0.667, 0.1665, 0.0581], ["Ga", 0.8331, 0.5007, 0.0582], ["Ga", 0.0007, 0.8338, 0.0573], ["Ga", 0.0008, 0.3342, 0.0582], ["N", 0.0, 0.5, 0.0721], ["N", 0.1667, 0.8333, 0.0721], ["N", 0.0, 0.0, 0.0721], ["N", 0.1667, 0.3333, 0.0721], ["N", 0.3333, 0.6667, 0.0721], ["N", 0.3333, 0.1667, 0.0721], ["N", 0.5, 0.5, 0.0721], ["N", 0.6667, 0.8333, 0.0721], ["N", 0.5, 0.0, 0.0721], ["N", 0.6667, 0.3333, 0.0721], ["N", 0.8333, 0.6667, 0.0721], ["N", 0.8333, 0.1667, 0.0721], ["Ga", 0.0, 0.5, 0.1156], ["Ga", 0.1667, 0.8333, 0.1156], ["Ga", 0.0, 0.0, 0.1156], ["Ga", 0.1667, 0.3333, 0.1156], ["Ga", 0.3333, 0.6667, 0.1156], ["Ga", 0.3333, 0.1667, 0.1156], ["Ga", 0.5, 0.5, 0.1156], ["Ga", 0.6667, 0.8333, 0.1156], ["Ga", 0.5, 0.0, 0.1156], ["Ga", 0.6667, 0.3333, 0.1156], ["Ga", 0.8333, 0.6667, 0.1156], ["Ga", 0.8333, 0.1667, 0.1156], ["N", 0.1667, 0.6667, 0.1299], ["N", 0.3333, 1.0, 0.1299], ["N", 0.1667, 0.1667, 0.1299], ["N", 0.3333, 0.5, 0.1299], ["N", 0.5, 0.8333, 0.1299], ["N", 0.5, 0.3333, 0.1299], ["N", 0.6667, 0.6667, 0.1299], ["N", 0.8333, 1.0, 0.1299], ["N", 0.6667, 0.1667, 0.1299], ["N", 0.8333, 0.5, 0.1299], ["N", 0.0, 0.8333, 0.1299], ["N", 1.0, 0.3333, 0.1299], ["Ga", 0.1667, 0.6667, 0.1734], ["Ga", 0.3333, 1.0, 0.1734], ["Ga", 0.1667, 0.1667, 0.1734], ["Ga", 0.3333, 0.5, 0.1734], ["Ga", 0.5, 0.8333, 0.1734], ["Ga", 0.5, 0.3333, 0.1734], ["Ga", 0.6667, 0.6667, 0.1734], ["Ga", 0.8333, 1.0, 0.1734], ["Ga", 0.6667, 0.1667, 0.1734], ["Ga", 0.8333, 0.5, 0.1734], ["Ga", 0.0, 0.8333, 0.1734], ["Ga", 1.0, 0.3333, 0.1734], ["N", 0.0, 0.5, 0.1877], ["N", 0.1667, 0.8333, 0.1877], ["N", 0.0, 0.0, 0.1877], ["N", 0.1667, 0.3333, 0.1877], ["N", 0.3333, 0.6667, 0.1877], ["N", 0.3333, 0.1667, 0.1877], ["N", 0.5, 0.5, 0.1877], ["N", 0.6667, 0.8333, 0.1877], ["N", 0.5, 0.0, 0.1877], ["N", 0.6667, 0.3333, 0.1877], ["N", 0.8333, 0.6667, 0.1877], ["N", 0.8333, 0.1667, 0.1877], ["Ga", 0.0, 0.5, 0.2312], ["Ga", 0.1667, 0.8333, 0.2312], ["Ga", 0.0, 0.0, 0.2312], ["Ga", 0.1667, 0.3333, 0.2312], ["Ga", 0.3333, 0.6667, 0.2312], ["Ga", 0.3333, 0.1667, 0.2312], ["Ga", 0.5, 0.5, 0.2312], ["Ga", 0.6667, 0.8333, 0.2312], ["Ga", 0.5, 0.0, 0.2312], ["Ga", 0.6667, 0.3333, 0.2312], ["Ga", 0.8333, 0.6667, 0.2312], ["Ga", 0.8333, 0.1667, 0.2312], ["N", 0.1667, 0.6667, 0.2455], ["N", 0.3333, 1.0, 0.2455], ["N", 0.1667, 0.1667, 0.2455], ["N", 0.3333, 0.5, 0.2455], ["N", 0.5, 0.8333, 0.2455], ["N", 0.5, 0.3333, 0.2455], ["N", 0.6667, 0.6667, 0.2455], ["N", 0.8333, 1.0, 0.2455], ["N", 0.6667, 0.1667, 0.2455], ["N", 0.8333, 0.5, 0.2455], ["N", 0.0, 0.8333, 0.2455], ["N", 1.0, 0.3333, 0.2455], ["H", 0.3333, 1.0, 0.2682], ["H", 0.1667, 0.1667, 0.2682], ["H", 0.3333, 0.5, 0.2682], ["H", 0.5, 0.8333, 0.2682], ["H", 0.6667, 0.6667, 0.2682], ["H", 0.6667, 0.1667, 0.2682], ["H", 0.8333, 0.5, 0.2682], ["H", 0.0, 0.8333, 0.2682], ["H", 1.0, 0.3333, 0.2682], ["Hf", 0.302, 0.5019, 0.6945], ["Lu", 0.2789, 0.7716, 0.7635], ["Lu", 0.7803, 0.604, 0.755], ["O", 0.969, 0.0655, 0.7867], ["Hf", 0.1723, 0.1855, 0.9344], ["O", 0.3185, 0.8304, 0.7179], ["Lu", 0.6035, 0.9528, 0.8086], ["Lu", 0.6831, 0.4862, 0.9334], ["Hf", 0.5968, 0.7577, 0.7527], ["O", 0.8149, 0.2986, 0.725], ["O", 0.667, 0.0396, 0.8995], ["O", 0.1653, 0.5228, 0.7212], ["O", 0.4657, 0.4873, 0.6667], ["O", 0.454, 0.179, 0.7192], ["O", 0.1131, 0.5707, 0.8994], ["O", 0.5019, 0.9098, 0.851], ["Lu", 0.3203, 0.9994, 0.6926], ["O", 0.3166, 0.3447, 0.8441], ["O", 0.6621, 0.13, 0.7835], ["O", 0.1772, 0.3298, 0.9615], ["O", 0.8586, 0.3069, 0.9094], ["O", 0.4899, 0.9971, 0.6661], ["O", 0.3236, 0.1738, 0.6659], ["O", 0.8296, 0.6605, 0.6682], ["Lu", 0.8344, 0.0994, 0.7549], ["O", 0.4637, 0.6553, 0.7183], ["Lu", 0.3038, 0.748, 0.8706], ["O", 0.6262, 0.4298, 0.888], ["Lu", 0.2164, 0.4215, 0.8724], ["O", 0.7749, 0.7718, 0.7334], ["O", 0.1169, 0.0587, 0.8318], ["O", 0.1617, 0.3394, 0.6671], ["O", 0.3162, 0.1639, 0.9592], ["Lu", 0.5134, 0.8489, 0.6921], ["Lu", 0.0574, 0.9716, 0.7566], ["O", 0.5364, 0.5033, 0.9597], ["Lu", 0.8539, 0.8559, 0.9322], ["O", 0.769, 0.0045, 0.8424], ["Lu", 0.8164, 0.4614, 0.6919], ["O", 0.1906, 0.8293, 0.9589], ["O", 0.0152, 0.0294, 0.9577], ["Hf", 0.6501, 0.8532, 0.878], ["O", 0.3311, 0.9401, 0.89], ["Hf", 0.1135, 0.2552, 0.804], ["O", 0.3197, 0.6612, 0.6669], ["O", 0.6666, 0.8131, 0.9569], ["O", 0.9559, 0.6123, 0.7248], ["Hf", 0.487, 0.3378, 0.6902], ["O", 0.4639, 0.7471, 0.8979], ["O", 0.7245, 0.8918, 0.7846], ["Hf", 0.6899, 0.1687, 0.9369], ["Hf", 0.0347, 0.6865, 0.932], ["Hf", 0.5403, 0.0882, 0.873], ["O", 0.3174, 0.5967, 0.8448], ["Lu", 0.0441, 0.3892, 0.9388], ["O", 0.2616, 0.1424, 0.8979], ["Lu", 0.6272, 0.2447, 0.7491], ["O", 0.9972, 0.2972, 0.7767], ["O", 0.7866, 0.4325, 0.7765], ["O", 0.8581, 0.1968, 0.9605], ["O", 0.8731, 0.5896, 0.9007], ["O", 0.9256, 0.7856, 0.8496], ["Hf", 0.0215, 0.7067, 0.8139], ["O", 0.637, 0.3369, 0.6642], ["Lu", 0.1255, 0.1515, 0.6936], ["Lu", 0.1336, 0.6708, 0.6928], ["O", 0.8603, 0.6756, 0.9564], ["Lu", 0.9061, 0.451, 0.8749], ["O", 0.2209, 0.9114, 0.7817], ["Lu", 0.3066, 0.0971, 0.8069], ["O", 0.4957, 0.2637, 0.7848], ["O", 0.8648, 0.535, 0.8361], ["O", 0.1746, 0.8041, 0.8428], ["Lu", 0.6707, 0.3406, 0.8171], ["O", 0.0945, 0.6204, 0.7854], ["O", 0.0761, 0.2594, 0.9056], ["O", 0.7287, 0.2449, 0.8545], ["O", 0.9599, 0.0643, 0.7245], ["O", 0.0532, 0.8637, 0.9138], ["O", 0.3089, 0.6224, 0.9583], ["O", 0.2906, 0.4258, 0.7884], ["O", 0.5167, 0.0202, 0.9591], ["Lu", 0.3441, 0.0142, 0.9342], ["O", 0.6398, 0.4428, 0.7225], ["Lu", 0.8423, 0.8408, 0.6895], ["O", 0.4507, 0.7687, 0.783], ["Lu", 0.8733, 0.9089, 0.8196], ["O", 0.1707, 0.8348, 0.6638], ["O", 0.8564, 0.9654, 0.8935], ["Lu", 0.4732, 0.6305, 0.9344], ["O", 0.9981, 0.5294, 0.961], ["O", 0.9883, 0.0086, 0.6625], ["O", 0.9888, 0.5009, 0.6649], ["O", 0.6859, 0.3294, 0.9597], ["O", 0.6394, 0.9391, 0.7304], ["Hf", 0.7378, 0.6171, 0.8639], ["Lu", 0.1322, 0.9436, 0.8707], ["O", 0.3219, 0.3433, 0.715], ["Lu", 0.9836, 0.4521, 0.7533], ["O", 0.0377, 0.3014, 0.8439], ["Lu", 0.8839, 0.1594, 0.8765], ["O", 0.6747, 0.8422, 0.6662], ["O", 0.9247, 0.7774, 0.7866], ["O", 0.3726, 0.4273, 0.9035], ["O", 0.6838, 0.6948, 0.9014], ["O", 0.5753, 0.5771, 0.7736], ["O", 0.5913, 0.4725, 0.8352], ["O", 0.4501, 0.1713, 0.8461], ["Hf", 0.4259, 0.3127, 0.8758], ["O", 0.2216, 0.1721, 0.7746], ["Lu", 0.4014, 0.3641, 0.7599], ["Lu", 0.4555, 0.5564, 0.8186], ["O", 0.6522, 0.7307, 0.8433], ["O", 0.1385, 0.9786, 0.7141], ["O", 0.5357, 0.1836, 0.911]]}, "structure_after_r2scan": {"lattice_angstrom": [[9.567, 5.524, 0.0], [-9.567, 5.524, 0.0], [0.0, 0.0, 44.925]], "sites_fractional": [["Ga", 0.9958, 0.4995, 0.6245], ["Ga", 0.1627, 0.8326, 0.6236], ["Ga", 0.9971, 0.9984, 0.6226], ["Ga", 0.1633, 0.3323, 0.6261], ["Ga", 0.3265, 0.6647, 0.6251], ["Ga", 0.3278, 0.1657, 0.624], ["Ga", 0.4934, 0.5003, 0.6256], ["Ga", 0.6626, 0.8304, 0.6253], ["Ga", 0.494, 0.9976, 0.626], ["Ga", 0.6588, 0.3331, 0.6232], ["Ga", 0.8303, 0.6634, 0.6272], ["Ga", 0.8299, 0.1647, 0.6171], ["N", 0.1624, 0.6644, 0.6098], ["N", 0.3315, 0.0014, 0.6099], ["N", 0.1631, 0.1678, 0.6099], ["N", 0.3274, 0.4992, 0.6105], ["N", 0.4957, 0.8314, 0.6111], ["N", 0.4932, 0.3337, 0.6098], ["N", 0.6634, 0.6641, 0.6113], ["N", 0.8274, 0.997, 0.6092], ["N", 0.6619, 0.1655, 0.6106], ["N", 0.8285, 0.4979, 0.6103], ["N", 0.9941, 0.8297, 0.6099], ["N", 0.9976, 0.3325, 0.6104], ["Ga", 0.1668, 0.6667, 0.5668], ["Ga", 0.3331, 0.0003, 0.5669], ["Ga", 0.1669, 0.1675, 0.5668], ["Ga", 0.333, 0.5002, 0.5673], ["Ga", 0.4992, 0.8328, 0.5675], ["Ga", 0.4984, 0.3338, 0.5668], ["Ga", 0.6665, 0.6658, 0.5677], ["Ga", 0.8324, 0.9977, 0.5657], ["Ga", 0.664, 0.1663, 0.5662], ["Ga", 0.8331, 0.5009, 0.5671], ["Ga", 0.9989, 0.8318, 0.5669], ["Ga", 0.0021, 0.3353, 0.5663], ["N", 0.0, 0.5, 0.5525], ["N", 0.1667, 0.8333, 0.5525], ["N", 0.0, 0.0, 0.5525], ["N", 0.1667, 0.3333, 0.5525], ["N", 0.3333, 0.6667, 0.5525], ["N", 0.3333, 0.1667, 0.5525], ["N", 0.5, 0.5, 0.5525], ["N", 0.6667, 0.8333, 0.5525], ["N", 0.5, 0.0, 0.5525], ["N", 0.6667, 0.3333, 0.5525], ["N", 0.8333, 0.6667, 0.5525], ["N", 0.8333, 0.1667, 0.5525], ["Ga", 0.0, 0.5, 0.5089], ["Ga", 0.1667, 0.8333, 0.5089], ["Ga", 0.0, 0.0, 0.5089], ["Ga", 0.1667, 0.3333, 0.5089], ["Ga", 0.3333, 0.6667, 0.5089], ["Ga", 0.3333, 0.1667, 0.5089], ["Ga", 0.5, 0.5, 0.5089], ["Ga", 0.6667, 0.8333, 0.5089], ["Ga", 0.5, 0.0, 0.5089], ["Ga", 0.6667, 0.3333, 0.5089], ["Ga", 0.8333, 0.6667, 0.5089], ["Ga", 0.8333, 0.1667, 0.5089], ["N", 0.1667, 0.6667, 0.4947], ["N", 0.3333, 1.0, 0.4947], ["N", 0.1667, 0.1667, 0.4947], ["N", 0.3333, 0.5, 0.4947], ["N", 0.5, 0.8333, 0.4947], ["N", 0.5, 0.3333, 0.4947], ["N", 0.6667, 0.6667, 0.4947], ["N", 0.8333, 1.0, 0.4947], ["N", 0.6667, 0.1667, 0.4947], ["N", 0.8333, 0.5, 0.4947], ["N", 0.0, 0.8333, 0.4947], ["N", 1.0, 0.3333, 0.4947], ["Ga", 0.1667, 0.6667, 0.4511], ["Ga", 0.3333, 1.0, 0.4511], ["Ga", 0.1667, 0.1667, 0.4511], ["Ga", 0.3333, 0.5, 0.4511], ["Ga", 0.5, 0.8333, 0.4511], ["Ga", 0.5, 0.3333, 0.4511], ["Ga", 0.6667, 0.6667, 0.4511], ["Ga", 0.8333, 1.0, 0.4511], ["Ga", 0.6667, 0.1667, 0.4511], ["Ga", 0.8333, 0.5, 0.4511], ["Ga", 0.0, 0.8333, 0.4511], ["Ga", 1.0, 0.3333, 0.4511], ["N", 0.0, 0.5, 0.4369], ["N", 0.1667, 0.8333, 0.4369], ["N", 0.0, 0.0, 0.4369], ["N", 0.1667, 0.3333, 0.4369], ["N", 0.3333, 0.6667, 0.4369], ["N", 0.3333, 0.1667, 0.4369], ["N", 0.5, 0.5, 0.4369], ["N", 0.6667, 0.8333, 0.4369], ["N", 0.5, 0.0, 0.4369], ["N", 0.6667, 0.3333, 0.4369], ["N", 0.8333, 0.6667, 0.4369], ["N", 0.8333, 0.1667, 0.4369], ["Ga", 0.0, 0.5, 0.3933], ["Ga", 0.1667, 0.8333, 0.3933], ["Ga", 0.0, 0.0, 0.3933], ["Ga", 0.1667, 0.3333, 0.3933], ["Ga", 0.3333, 0.6667, 0.3933], ["Ga", 0.3333, 0.1667, 0.3933], ["Ga", 0.5, 0.5, 0.3933], ["Ga", 0.6667, 0.8333, 0.3933], ["Ga", 0.5, 0.0, 0.3933], ["Ga", 0.6667, 0.3333, 0.3933], ["Ga", 0.8333, 0.6667, 0.3933], ["Ga", 0.8333, 0.1667, 0.3933], ["N", 0.1667, 0.6667, 0.3791], ["N", 0.3333, 1.0, 0.3791], ["N", 0.1667, 0.1667, 0.3791], ["N", 0.3333, 0.5, 0.3791], ["N", 0.5, 0.8333, 0.3791], ["N", 0.5, 0.3333, 0.3791], ["N", 0.6667, 0.6667, 0.3791], ["N", 0.8333, 1.0, 0.3791], ["N", 0.6667, 0.1667, 0.3791], ["N", 0.8333, 0.5, 0.3791], ["N", 0.0, 0.8333, 0.3791], ["N", 1.0, 0.3333, 0.3791], ["H", 0.3333, 1.0, 0.3563], ["H", 0.1667, 0.1667, 0.3563], ["H", 0.3333, 0.5, 0.3563], ["H", 0.5, 0.8333, 0.3563], ["H", 0.6667, 0.6667, 0.3563], ["H", 0.6667, 0.1667, 0.3563], ["H", 0.8333, 0.5, 0.3563], ["H", 0.0, 0.8333, 0.3563], ["H", 1.0, 0.3333, 0.3563], ["Ga", 0.0039, 0.505, 0.0017], ["Ga", 0.1726, 0.8338, 0.0009], ["Ga", 0.0087, 0.0087, 0.9981], ["Ga", 0.1753, 0.3384, 0.0018], ["Ga", 0.3344, 0.6657, 0.9992], ["Ga", 0.3368, 0.1687, 0.0003], ["Ga", 0.5066, 0.4993, 0.0006], ["Ga", 0.6691, 0.8329, 0.9982], ["Ga", 0.5035, 0.9993, 0.0005], ["Ga", 0.6709, 0.3314, 0.0001], ["Ga", 0.8378, 0.6696, 0.0006], ["Ga", 0.8395, 0.1686, 0.0011], ["N", 0.1707, 0.6682, 0.0154], ["N", 0.3375, 0.0019, 0.0143], ["N", 0.1712, 0.1693, 0.0149], ["N", 0.3416, 0.5025, 0.015], ["N", 0.5037, 0.8334, 0.0138], ["N", 0.5048, 0.3317, 0.0144], ["N", 0.6725, 0.6691, 0.0144], ["N", 0.8377, 1.0, 0.0132], ["N", 0.671, 0.1665, 0.0147], ["N", 0.8348, 0.5017, 0.0144], ["N", 0.0051, 0.8383, 0.0131], ["N", 0.0058, 0.3377, 0.0145], ["Ga", 0.1678, 0.667, 0.0582], ["Ga", 0.3341, 0.0005, 0.0577], ["Ga", 0.1669, 0.1665, 0.0579], ["Ga", 0.3347, 0.5008, 0.0579], ["Ga", 0.5006, 0.8331, 0.0572], ["Ga", 0.5005, 0.3331, 0.0577], ["Ga", 0.6674, 0.6674, 0.0576], ["Ga", 0.8336, 0.9992, 0.0571], ["Ga", 0.6669, 0.1666, 0.0579], ["Ga", 0.8331, 0.5002, 0.0579], ["Ga", 0.0006, 0.8345, 0.0572], ["Ga", 0.0008, 0.334, 0.058], ["N", 0.0, 0.5, 0.0721], ["N", 0.1667, 0.8333, 0.0721], ["N", 0.0, 0.0, 0.0721], ["N", 0.1667, 0.3333, 0.0721], ["N", 0.3333, 0.6667, 0.0721], ["N", 0.3333, 0.1667, 0.0721], ["N", 0.5, 0.5, 0.0721], ["N", 0.6667, 0.8333, 0.0721], ["N", 0.5, 0.0, 0.0721], ["N", 0.6667, 0.3333, 0.0721], ["N", 0.8333, 0.6667, 0.0721], ["N", 0.8333, 0.1667, 0.0721], ["Ga", 0.0, 0.5, 0.1156], ["Ga", 0.1667, 0.8333, 0.1156], ["Ga", 0.0, 0.0, 0.1156], ["Ga", 0.1667, 0.3333, 0.1156], ["Ga", 0.3333, 0.6667, 0.1156], ["Ga", 0.3333, 0.1667, 0.1156], ["Ga", 0.5, 0.5, 0.1156], ["Ga", 0.6667, 0.8333, 0.1156], ["Ga", 0.5, 0.0, 0.1156], ["Ga", 0.6667, 0.3333, 0.1156], ["Ga", 0.8333, 0.6667, 0.1156], ["Ga", 0.8333, 0.1667, 0.1156], ["N", 0.1667, 0.6667, 0.1299], ["N", 0.3333, 1.0, 0.1299], ["N", 0.1667, 0.1667, 0.1299], ["N", 0.3333, 0.5, 0.1299], ["N", 0.5, 0.8333, 0.1299], ["N", 0.5, 0.3333, 0.1299], ["N", 0.6667, 0.6667, 0.1299], ["N", 0.8333, 1.0, 0.1299], ["N", 0.6667, 0.1667, 0.1299], ["N", 0.8333, 0.5, 0.1299], ["N", 0.0, 0.8333, 0.1299], ["N", 1.0, 0.3333, 0.1299], ["Ga", 0.1667, 0.6667, 0.1734], ["Ga", 0.3333, 1.0, 0.1734], ["Ga", 0.1667, 0.1667, 0.1734], ["Ga", 0.3333, 0.5, 0.1734], ["Ga", 0.5, 0.8333, 0.1734], ["Ga", 0.5, 0.3333, 0.1734], ["Ga", 0.6667, 0.6667, 0.1734], ["Ga", 0.8333, 1.0, 0.1734], ["Ga", 0.6667, 0.1667, 0.1734], ["Ga", 0.8333, 0.5, 0.1734], ["Ga", 0.0, 0.8333, 0.1734], ["Ga", 1.0, 0.3333, 0.1734], ["N", 0.0, 0.5, 0.1877], ["N", 0.1667, 0.8333, 0.1877], ["N", 0.0, 0.0, 0.1877], ["N", 0.1667, 0.3333, 0.1877], ["N", 0.3333, 0.6667, 0.1877], ["N", 0.3333, 0.1667, 0.1877], ["N", 0.5, 0.5, 0.1877], ["N", 0.6667, 0.8333, 0.1877], ["N", 0.5, 0.0, 0.1877], ["N", 0.6667, 0.3333, 0.1877], ["N", 0.8333, 0.6667, 0.1877], ["N", 0.8333, 0.1667, 0.1877], ["Ga", 0.0, 0.5, 0.2312], ["Ga", 0.1667, 0.8333, 0.2312], ["Ga", 0.0, 0.0, 0.2312], ["Ga", 0.1667, 0.3333, 0.2312], ["Ga", 0.3333, 0.6667, 0.2312], ["Ga", 0.3333, 0.1667, 0.2312], ["Ga", 0.5, 0.5, 0.2312], ["Ga", 0.6667, 0.8333, 0.2312], ["Ga", 0.5, 0.0, 0.2312], ["Ga", 0.6667, 0.3333, 0.2312], ["Ga", 0.8333, 0.6667, 0.2312], ["Ga", 0.8333, 0.1667, 0.2312], ["N", 0.1667, 0.6667, 0.2455], ["N", 0.3333, 1.0, 0.2455], ["N", 0.1667, 0.1667, 0.2455], ["N", 0.3333, 0.5, 0.2455], ["N", 0.5, 0.8333, 0.2455], ["N", 0.5, 0.3333, 0.2455], ["N", 0.6667, 0.6667, 0.2455], ["N", 0.8333, 1.0, 0.2455], ["N", 0.6667, 0.1667, 0.2455], ["N", 0.8333, 0.5, 0.2455], ["N", 0.0, 0.8333, 0.2455], ["N", 1.0, 0.3333, 0.2455], ["H", 0.3333, 1.0, 0.2682], ["H", 0.1667, 0.1667, 0.2682], ["H", 0.3333, 0.5, 0.2682], ["H", 0.5, 0.8333, 0.2682], ["H", 0.6667, 0.6667, 0.2682], ["H", 0.6667, 0.1667, 0.2682], ["H", 0.8333, 0.5, 0.2682], ["H", 0.0, 0.8333, 0.2682], ["H", 1.0, 0.3333, 0.2682], ["Hf", 0.2968, 0.4974, 0.6948], ["Lu", 0.2692, 0.7431, 0.7617], ["Lu", 0.7756, 0.5897, 0.755], ["O", 0.9643, 0.0471, 0.7861], ["Hf", 0.1952, 0.2046, 0.9325], ["O", 0.3188, 0.8267, 0.7174], ["Lu", 0.5943, 0.9349, 0.8078], ["Lu", 0.6772, 0.4838, 0.9329], ["Hf", 0.5934, 0.7428, 0.7524], ["O", 0.8099, 0.2879, 0.7232], ["O", 0.6569, 0.0198, 0.8998], ["O", 0.1676, 0.5276, 0.7229], ["O", 0.4623, 0.4835, 0.6665], ["O", 0.4449, 0.1769, 0.7201], ["O", 0.1157, 0.5283, 0.8941], ["O", 0.4951, 0.8871, 0.8505], ["Lu", 0.3202, 0.9965, 0.693], ["O", 0.3189, 0.3279, 0.8445], ["O", 0.6593, 0.1154, 0.783], ["O", 0.177, 0.3367, 0.9608], ["O", 0.8454, 0.2883, 0.9078], ["O", 0.4909, 0.995, 0.6663], ["O", 0.3219, 0.169, 0.6657], ["O", 0.8307, 0.6575, 0.6682], ["Lu", 0.8301, 0.0816, 0.7553], ["O", 0.4615, 0.6477, 0.7175], ["Lu", 0.2957, 0.7218, 0.87], ["O", 0.6162, 0.4189, 0.8888], ["Lu", 0.2085, 0.3998, 0.872], ["O", 0.7759, 0.7622, 0.7339], ["O", 0.1139, 0.0383, 0.8311], ["O", 0.1582, 0.3339, 0.6671], ["O", 0.3216, 0.1631, 0.9592], ["Lu", 0.5104, 0.8428, 0.6923], ["Lu", 0.0491, 0.9501, 0.7556], ["O", 0.5321, 0.4992, 0.9603], ["Lu", 0.8593, 0.8626, 0.9318], ["O", 0.7602, 0.9843, 0.8413], ["Lu", 0.8122, 0.4478, 0.692], ["O", 0.1803, 0.8265, 0.9598], ["O", 0.0247, 0.0343, 0.9566], ["Hf", 0.6445, 0.8336, 0.8768], ["O", 0.3247, 0.915, 0.8906], ["Hf", 0.1092, 0.2368, 0.8029], ["O", 0.3161, 0.6561, 0.6669], ["O", 0.6704, 0.813, 0.9574], ["O", 0.9509, 0.6011, 0.7249], ["Hf", 0.4842, 0.3357, 0.6898], ["O", 0.459, 0.7229, 0.8967], ["O", 0.7185, 0.8747, 0.7847], ["Hf", 0.679, 0.1574, 0.9357], ["Hf", 0.0195, 0.6817, 0.9346], ["Hf", 0.5309, 0.0634, 0.8726], ["O", 0.318, 0.576, 0.844], ["Lu", 0.0263, 0.368, 0.9368], ["O", 0.2571, 0.1181, 0.8983], ["Lu", 0.6232, 0.2288, 0.7484], ["O", 0.9953, 0.2815, 0.7753], ["O", 0.7808, 0.4141, 0.7752], ["O", 0.8467, 0.1871, 0.9602], ["O", 0.8746, 0.5703, 0.9014], ["O", 0.9227, 0.7681, 0.8497], ["Hf", 0.0201, 0.6912, 0.8132], ["O", 0.6333, 0.3327, 0.6638], ["Lu", 0.1227, 0.1452, 0.6939], ["Lu", 0.1277, 0.669, 0.693], ["O", 0.8563, 0.6729, 0.9573], ["Lu", 0.9084, 0.4365, 0.8738], ["O", 0.2095, 0.8842, 0.7812], ["Lu", 0.3001, 0.0737, 0.8058], ["O", 0.4913, 0.2437, 0.7847], ["O", 0.862, 0.5181, 0.8352], ["O", 0.1722, 0.7855, 0.8424], ["Lu", 0.6692, 0.3206, 0.8163], ["O", 0.0867, 0.5973, 0.7858], ["O", 0.063, 0.2356, 0.9051], ["O", 0.7198, 0.2223, 0.8538], ["O", 0.9546, 0.0502, 0.7239], ["O", 0.0418, 0.8492, 0.9129], ["O", 0.3279, 0.6468, 0.9596], ["O", 0.288, 0.404, 0.788], ["O", 0.5093, 0.0153, 0.9593], ["Lu", 0.3335, 0.003, 0.9334], ["O", 0.6375, 0.4345, 0.7216], ["Lu", 0.8399, 0.8369, 0.6899], ["O", 0.4455, 0.7542, 0.7814], ["Lu", 0.8701, 0.8917, 0.8195], ["O", 0.1728, 0.8329, 0.6633], ["O", 0.8491, 0.9505, 0.8918], ["Lu", 0.4793, 0.6363, 0.9363], ["O", 0.0035, 0.5218, 0.9604], ["O", 0.985, 0.0052, 0.6623], ["O", 0.9882, 0.4967, 0.6649], ["O", 0.683, 0.325, 0.9587], ["O", 0.6389, 0.927, 0.7301], ["Hf", 0.7352, 0.5998, 0.8634], ["Lu", 0.1292, 0.9245, 0.8701], ["O", 0.3164, 0.3377, 0.7146], ["Lu", 0.9771, 0.4356, 0.7528], ["O", 0.034, 0.2785, 0.8427], ["Lu", 0.8737, 0.1417, 0.875], ["O", 0.6715, 0.8365, 0.666], ["O", 0.9184, 0.7591, 0.7866], ["O", 0.3501, 0.3849, 0.9064], ["O", 0.6867, 0.6826, 0.9022], ["O", 0.5696, 0.5603, 0.7726], ["O", 0.5923, 0.452, 0.8348], ["O", 0.4379, 0.1451, 0.8461], ["Hf", 0.4215, 0.2876, 0.8758], ["O", 0.2159, 0.1503, 0.7736], ["Lu", 0.3972, 0.3418, 0.7589], ["Lu", 0.4532, 0.532, 0.8185], ["O", 0.6491, 0.7093, 0.8431], ["O", 0.1326, 0.9663, 0.713], ["O", 0.5267, 0.1683, 0.9093]]}, "definitions": "The barrier for holes is the channel's valence edge less the insulator's, and that for electrons is the insulator's conduction edge less the channel's. By our own rule, the glass's valence edge passes over one filled level for every 20 anions, which in oxides usually puts it 0.2 to 0.7 eV under the highest, and with nitrogen can put it further. Its conduction edge passes over up to as many empty levels that are spread over fewer than ten atoms.", "run_times": ["r²SCAN and HSE06 on the channel's crystal (4 atoms): 11 s on 16 vCPUs (Intel Xeon).", "melt, quench and vibrations of the glass with PET-MAD, 6 runs (98 atoms): 1,496 to 2,487 s each on 4 vCPUs (AMD EPYC, Intel Xeon).", "r²SCAN relaxation of the glass in the DFT code, 6 runs (98 atoms): 164 to 827 s each on 16 vCPUs (AMD EPYC, Intel Xeon).", "levels of the glass in the DFT code, once with HSE06 and twice with dielectric-dependent PBE0, 6 runs (98 atoms): 479 to 1,295 s each on 16 vCPUs (AMD EPYC, Intel Xeon).", "melt and quench of the insulator on the channel with PET-MAD, 10 runs (283 atoms): 950 to 2,119 s each on 16 vCPUs (AMD EPYC, Intel Xeon).", "r²SCAN relaxation of the stack in the DFT code, 10 runs (373 atoms): 383 to 967 s each on 16 vCPUs (AMD EPYC, Intel Xeon)."]}